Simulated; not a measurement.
{"step": "Ru(CH2CHCHCH2)(PhEt)* → Ru(cyclo[C(CH2CH2)CHCHCHCHCH])(CH2CHCHCH2)* + H*", "covered_by": "CO*, 10 in the cell, or 5.9 a nm²", "abbreviations": {"PhEt": "ethylbenzene, C8H10"}, "face": "Ru(10-15)", "about": "Part of a network of reactions for the thermal atomic layer deposition of Ru on itself. The slab was cut from the crystal at rev-vdW-DF2's lattice (a = 2.711, c = 4.276 Å), and is 7.2 Å thick, with its lowest 50% of atoms held. It has narrow (0001) terraces, between steps of both close-packed sorts. In rev-vdW-DF2's tests of this slab with Cl, CO and an adatom, a finer k-mesh than the energies' moved an energy of adsorption by up to 0.01 eV (0.6%), a wider cell (where the site was the same) by 0.01 eV (0.6%), and more held layers by 0.13 eV (7.0%), where the percentages are of those energies' mean size.", "method": "Plane-wave PAW DFT in our DFT code. rev-vdW-DF2 made the structures and vibrations, from starts that learned potentials proposed, and r²SCAN+rVV10, optB88-vdW and RPBE are single points on those structures. optB88-vdW is close kin to rev-vdW-DF2, so their agreement shows little. RPBE has no dispersion, so it binds large fragments too weakly, to the slab and to each other. A star marks what is adsorbed. Energies are electronic, with no zero-point energy unless they say so. PET-MAD ran with D3 dispersion. The slab is Ru100, with its lowest 50 atoms held, in a cell of 1.69 nm² by 25 Å, with a dipole correction. Its k-mesh is 2×2 shifted for structures and 2×2 shifted for energies, which are extrapolated from a Gaussian smearing of 0.2 eV. Each energy had a search for lower electronic states. rev-vdW-DF2's also tested for a magnet, and the other methods have spin only where it found one. In a bond or a structure the slab's atoms are marked (s) and the layer's (l), and z is from the slab's highest atom under the layer alone. Atoms count as bonded within 1.22 times the sum of their covalent radii plus 0.1 Å, and hollows of different stacking aren't told apart. Wavenumbers are with the slab held still, so by the reduced mass the stretch of a bond to one of its atoms is too low, by up to about half where that atom is much the lighter. The layer is held still too, so the stretch of a heavy atom's bond to one of its light atoms can be several times too low. The layer's copies are spectators, and whatever the equation names is added to them. Every structure has that same count, which stay whole on the slab but are arranged anew, and its energy is taken against the layer alone, as its own search arranged it, which needn't be the lowest way. What is added can squeeze the spectators into the rest of a small cell, which can cost more than on a wide face at this coverage. Only a metal atom that is added, bare or in a complex, may bond to spectators, and not if one of its ligands is their like. Any other bond to one counts as another species, and so as another step. Whether such a layer would form, or last at a process's temperature, isn't tested here. Each reactant and product is at its lowest found, in a cell of its own with the whole layer. But Ru(CH2CHCHCH2)(PhEt)* was sought by landing the free molecule, so a lower form may lie behind a barrier. A path may pass through such a form, and the values still count from the given one.", "the_layer_alone_in_rev-vdW-DF2": {"copies_by_their_bonds": {"C to 2 Ru": 10}}, "search": "The learned potential PET-MAD began 18 scans and 40 guesses with the bonds half made, tried tops in 128 further arrangements of the spectators, and refined the lowest. DFT tried 3 of its lowest paths, and a lower one may exist. Moves between sites, of the spectators too, are taken to be faster than the step.", "known_errors": ["Against 15 barriers of small molecules on Ru, Rh, Ir and NiAl, derived from measurements (three are those of functionals that match molecular beams, one of them RPBE), the mean absolute error was 0.41 eV (46% of the mean size) in rev-vdW-DF2, 0.50 (55%) in r²SCAN+rVV10, 0.35 (39%) in optB88-vdW and 0.16 (18%) in RPBE. On average rev-vdW-DF2 put the 7 from the gas 0.56 eV (77%) too low, the 5 splittings on the surface 0.29 eV (31%) too low and the 3 recombinations 0.28 eV (22%) too high. In rev-vdW-DF2, 29 differences between them of over 0.2 eV (0.87 on average) were 58% off, and 86% had the right sign. So rev-vdW-DF2 missed our pass mark (0.2 eV and 25%, with differences under 50% off and 85% right in sign). RPBE met it. Trends between faces are barely tested. No measured case had a halogen, a precursor or a large ligand, or was on Mo or a silicide.", "In all 26 whole reactions that were checked against tabulated enthalpies (of metal halides, carbonyls and RuO₄), all four methods put the way from the gaseous precursor to the film too far uphill, by a mean 1.6 to 1.9 eV a molecule (47% to 57% of the mean size). Their spread doesn't show this error, and how it's shared among the steps is unknown.", "That check is of clean faces. Among spectators only two values were checked, water's binding among O on Ru and CO's barrier to burning among O on Rh (with 0.44 of a layer, against the measured 0.5), and the mean absolute error was 0.18 eV (20% of the mean size) in rev-vdW-DF2, 0.33 (37%) in r²SCAN+rVV10, 0.18 (21%) in optB88-vdW and 0.27 (30%) in RPBE. These are too few for a pass.", "A lower arrangement may exist. A fragment that is no step's reactant has seldom had such a start.", "Of 161 random states and tops on covered faces, a search twice as long from another seed found one lower by over 0.1 eV for 29 (18%), by 1.12 eV at most, and only a higher one for 25. It found one for 1 of the 2 that had none.", "In 14 random cases with no spin in the narrower cells, VASP's r²SCAN+rVV10 gave the saddles' heights over their two ends within 0.008 eV of this program's on average (1.0% of their mean size), and 0.04 eV at worst."], "outcome": "The top is a saddle that was converged on DFT's forces, with a negative curvature along its mode. DFT relaxations from its two sides gave the structures before and after it. Those could stop at 0.05 eV/Å, so either may be a shelf and no true minimum.", "top_above_the_reactants_eV": {"covered": {"rev-vdW-DF2": 1.1, "r²SCAN+rVV10": 1.07, "optB88-vdW": 1.27, "RPBE": 1.63, "range": "0.56 eV, 44% of their mean size (0.20 eV without RPBE)"}}, "top_above_the_free_molecule_eV": {"covered": {"rev-vdW-DF2": -2.9, "r²SCAN+rVV10": -3.47, "optB88-vdW": -2.72, "RPBE": 1.7, "range": "5.17 eV, 192% of their mean size (0.75 eV without RPBE)", "signs": "differ, but only by RPBE's"}, "clean": {"rev-vdW-DF2": -4.57, "r²SCAN+rVV10": -5.1, "optB88-vdW": -4.42, "RPBE": -1.56}}, "rise_of_the_top_from_the_clean_face_eV": {"rev-vdW-DF2": 1.68, "r²SCAN+rVV10": 1.63, "optB88-vdW": 1.7, "RPBE": 3.26, "range": "1.63 eV, 79% of their mean size (0.07 eV without RPBE)", "signs": "agree"}, "rates": {"about": "By transition-state theory, at kT/h over the highest in free energy of the top and the two sides, with no tunnelling, diffusion or count of equivalent paths. Where two fragments meet, a constant is per site, and is to be multiplied by both coverages. The adsorbate's atoms vibrate harmonically on a rigid slab, with imaginary modes and those under 50 cm⁻¹ raised to that, which understates the entropy of what is loosely bound. They leave out the layer's own vibrations and the entropy of its arrangements. The products apart have no energy here, so no rise to them is counted.", "°C": [200, 300, 400], "forward": {"rev-vdW-DF2_zero_point_change_to_the_top_eV": -0.14, "rev-vdW-DF2_prefactor_over_the_top_at_300_°C_per_s": "4.1e+11", "log10_rate_constant_per_s": {"rev-vdW-DF2": [1.4, 3.2, 4.5], "r²SCAN+rVV10": [1.8, 3.5, 4.7], "optB88-vdW": [-0.4, 1.7, 3.2], "RPBE": [-4.3, -1.5, 0.5], "range": [6.1, 5.0, 4.2], "range_without_RPBE": [2.2, 1.8, 1.5]}}, "from_the_gas": {"about": "Of an ideal gas that is trapped at every collision, and then either leaves or takes this step, on 15 sites a nm². It assumes a free way to where the path begins, which may be a ready hole in the layer, so the real chance may be orders of magnitude lower.", "collisions_per_site_and_s_at_10_Pa": [5000.0, 4500.0, 4200.0], "log10_chance_per_collision_if_the_way_in_is_free": {"rev-vdW-DF2": [0.0, 0.0, 0.0], "r²SCAN+rVV10": [0.0, 0.0, 0.0], "optB88-vdW": [0.0, 0.0, 0.0], "RPBE": [-23.0, -20.1, -18.0], "range": [23.0, 20.1, 18.0], "range_without_RPBE": [0.0, 0.0, 0.0]}}}, "in_rev-vdW-DF2": {"apart": {"Ru(CH2CHCHCH2)(PhEt)*": "Ru to 5 Ru; C to 2 Ru (×3); C to 1 Ru (×2); H to 1 Ru", "H*": "H to 3 Ru"}, "along_the_path": {"before": {"eV_against_the_top_on_the_structures_mesh": -1.09, "parting_C12–H14_Å": 1.1, "bonded": "Ru to 5 Ru; C to 2 Ru (×3); C to 1 Ru (×2); H to 1 Ru"}, "top": {"eV_against_the_top_on_the_structures_mesh": 0.0, "parting_C12–H14_Å": 1.63, "bonded": "Ru to 5 Ru; C to 2 Ru (×3); C to 1 Ru (×3); H to 1 Ru"}, "after": {"eV_against_the_top_on_the_structures_mesh": -0.27, "parting_C12–H14_Å": 2.23, "bonded": "Ru to 5 Ru; C to 2 Ru (×3); C to 1 Ru (×3); H to 3 Ru"}}, "at_the_top": {"bonds_to_the_slab_Å": {"Ru1–Ru(s)": [2.63, 2.64, 2.72, 2.73, 2.86], "C2–Ru(s)": [2.3, 2.5], "C5–Ru(s)": [2.13], "C7–Ru(s)": [2.31, 2.37], "C12–Ru(s)": [2.39], "H14–Ru(s)": [1.72], "C22–Ru(s)": [2.2, 2.48], "C24–Ru(s)": [2.21]}, "own_bonds_Å": {"C2–C5": 1.43, "C5–C7": 1.45, "Ru1–C9": 2.24, "C7–C9": 1.5, "C12–C16": 1.51, "Ru1–C19": 2.27, "C16–C19": 1.51, "Ru1–C20": 2.48, "C19–C20": 1.42, "C20–C22": 1.47, "C22–C24": 1.44, "Ru1–C26": 2.48, "C24–C26": 1.44, "Ru1–C28": 2.23, "C19–C28": 1.42, "C26–C28": 1.42}, "bader_charge_e": -0.28, "bader_charges_e": {"Ru1": 0.3, "C2": -0.2, "C5": -0.11, "C7": -0.18, "C9": -0.15, "C12": -0.14, "C16": 0.06, "C19": -0.06, "C20": -0.09, "C22": -0.16, "C24": -0.09, "C26": -0.07, "C28": -0.08}, "work_function_eV": {"the_layer_alone": 6.59, "with_it": 5.25}, "wavenumbers_cm-1": "886i 78 98 121 124 127 150 155 167 189 193 219 234 260 272 289 297 302 344 397 399 416 461 468 498 542 563 581 593 627 677 698 767 783 798 832 859 865 868 875 915 922 926 947 968 997 1002 1007 1039 1048 1058 1099 1116 1130 1135 1157 1208 1221 1246 1276 1311 1333 1363 1369 1371 1394 1406 1416 1429 1444 1470 1618 2650 2872 2877 2909 2921 2958 2966 2988 3015 3041 3077 3085 3096 3103 3166", "to_the_nearest_spectators_Å": ["H3–O(l) 2.20", "H25–O(l) 2.33", "H13–O(l) 2.56"], "structure_Å": "Ru1 0.00 0.00 0.74; C2 3.76 -3.64 1.69; H3 2.82 -4.17 1.73; H4 4.61 -4.18 2.14; C5 3.77 -2.23 1.90; H6 4.68 -1.75 2.29; C7 2.65 -1.37 1.59; H8 2.89 -0.35 1.95; C9 1.19 -1.71 1.55; H10 0.76 -1.86 2.56; H11 1.02 -2.64 0.98; C12 -3.87 0.22 2.13; H13 -4.11 1.29 2.07; H14 -3.17 -0.11 0.70; H15 -4.67 -0.29 2.68; C16 -2.56 -0.02 2.84; H17 -2.30 -1.09 2.85; H18 -2.73 0.26 3.90; C19 -1.36 0.78 2.38; C20 -1.38 1.90 1.52; H21 -2.35 2.22 1.10; C22 -0.32 2.92 1.49; H23 -0.68 3.98 1.68; C24 0.94 2.56 2.07; H25 1.65 3.32 2.41; C26 1.04 1.24 2.61; H27 2.01 0.95 3.04; C28 -0.08 0.44 2.92; H29 0.00 -0.38 3.63; Ru(s) -0.81 1.34 -1.65; Ru(s) 0.50 -1.07 -1.61; Ru(s) -2.02 -0.92 -0.83; Ru(s) 1.05 2.37 -0.13; Ru(s) 2.44 0.01 -0.25; Ru(s) 3.80 -2.37 -0.23; Ru(s) 4.98 -4.77 -0.19; Ru(s) -4.65 -0.73 0.08; Ru(s) -0.25 4.77 -0.16; O(l) 1.03 -5.38 2.17; O(l) 2.98 5.19 2.01; O(l) -5.88 3.07 2.59"}}, "notes": ["The two faces' tops are bound in unlike ways, so their difference includes a change of path."], "doubts": ["The barrier to getting through the layer from the gas has no estimate here, and may be what limits this step.", "Some of these results are doubtful; see the notes after them."], "notes_on_the_results": {"doubts": ["In rev-vdW-DF2 1 of 4 starts of Ru(CH2CHCHCH2)(PhEt)* didn't stay as they were. The lowest of those became Ru(PhEt)* + CH2CHCHCH2*, 0.79 eV below the given state, which may be short-lived.", "Ru(CH2CHCHCH2)(PhEt)* on the clean face has a ring that lies on the slab, and holds its Ru by only one carbon, so it's well on the way to splitting."]}, "run_times": ["a search for a fragment's layers with the learned potential PET-MAD (170 atoms): 7,143 s on 16 vCPUs (AMD EPYC).", "anneals by molecular dynamics, and relaxations with a learned potential, and not DFT (120 atoms): 60 s on one shared H100.", "relaxations with a learned potential, and not DFT (120 atoms): 2 s on one shared H100.", "rev-vdW-DF2 relaxation of a slab in our DFT code, 4 runs (120 atoms): 551 to 918 s each on 16 vCPUs (AMD EPYC, Intel Xeon).", "rev-vdW-DF2 single point on a slab in our DFT code, with a search for lower electronic states, 3 runs (120 to 149 atoms): 83 to 1,564 s each on 16 vCPUs (AMD EPYC, Intel Xeon).", "a search for a fragment's poses with the learned potential PET-MAD (129 atoms): 3,362 s on 16 vCPUs (Intel Xeon).", "a search for a step's saddles with the learned potential PET-MAD, 2 runs (129 to 149 atoms): 2,306 to 3,970 s each on 16 vCPUs (Intel Xeon).", "a search for a fragment's poses among spectators with the learned potential PET-MAD (149 atoms): 1,579 s on 16 vCPUs (Intel Xeon).", "rev-vdW-DF2 search for a saddle and its ends in our DFT code, with the learned potential PET-MAD choosing the steps (149 atoms): 6,689 s on 16 vCPUs (Intel Xeon).", "r²SCAN+rVV10 single point on a slab in our DFT code, with a search for lower electronic states, 2 runs (120 to 149 atoms): 789 to 1,995 s each on 16 vCPUs (Intel Xeon).", "optB88-vdW single point on a slab in our DFT code, with a search for lower electronic states, 2 runs (120 to 149 atoms): 231 to 297 s each on 16 vCPUs (Intel Xeon).", "RPBE single point on a slab in our DFT code, with a search for lower electronic states, 2 runs (120 to 149 atoms): 59 to 98 s each on 16 vCPUs (AMD EPYC, Intel Xeon).", "rev-vdW-DF2 force constants of an adsorbate by finite differences in our DFT code, 5 runs (149 atoms): 1,359 to 3,596 s each on 16 vCPUs (AMD EPYC, Intel Xeon)."]}